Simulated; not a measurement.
{"formula": "CsTl2Bi", "space_group": "Pmmn", "property": "relaxed structure and formation energy", "method": {"name": "r²SCAN+rVV10", "program": "our DFT code"}, "notes": ["A learned potential took the relaxation's first steps, and DFT finished it. No distortion of lower symmetry was looked for, except any that an order of spins or orbitals brings, so the crystal may be unstable against one.", "The hull is built from a list of measured and predicted phases of these elements, in the same method. Most of those were relaxed by a learned potential and then loosely by DFT, which in a few left the potential's cell as it was.", "Without spin–orbit coupling, which lowers free atoms of Tl, Pb, Bi and Po, the cohesive energy is too high.", "The states at the Fermi level are averaged over about 0.1 eV.", "The formation energy is relative to bcc Cs, hcp Tl and rhombohedral Bi."], "structure": {"origin_choice": 2, "cell": {"a": 5.384, "b": 7.247, "c": 8.015}, "sites": [["Cs", "2a", 0.25, 0.25, 0.0743], ["Tl", "4e", 0.25, 0.5163, 0.6564], ["Bi", "2b", 0.25, 0.75, 0.3173]], "relaxed_in": "r²SCAN+rVV10", "before_relaxation": {"source": "a calculated one from the Alexandria database", "space_group": "Pmmn", "origin_choice": 2, "cell": {"a": 5.478, "b": 7.413, "c": 8.233}, "sites": [["Cs", "2a", 0.25, 0.25, 0.0744], ["Tl", "4e", 0.25, 0.5144, 0.6535], ["Bi", "2b", 0.25, 0.75, 0.3183]]}}, "values": {"formation_energy_eV_per_atom": -0.276, "energy_above_hull_meV_per_atom": 34, "cohesive_energy_eV_per_atom": 2.28, "band_gap_eV": 0.0, "states_at_fermi_level_per_eV_per_atom": 0.07, "unenhanced_sommerfeld_coefficient_mJ_per_K2_per_mol_of_atoms": 0.16, "density_g_per_cm3": 7.97, "volume_Å3_per_atom": 39.09, "magnetic_order": "none", "formation_energy_with_spin_orbit_eV_per_atom": -0.288, "band_gap_with_spin_orbit_eV": 0.0, "states_at_fermi_level_with_spin_orbit_per_eV_per_atom": 0.07, "dimensions_of_bonding": 3, "is_polar": false, "nearest_neighbours_Å": {"Tl–Bi": 3.2, "Cs–Tl": 3.84}, "neighbours": {"Cs": "6 Tl (4 at 3.84 and 2 at 3.87 Å), 4 Bi (2 at 4.11 and 2 at 4.13 Å) and 4 Cs at 4.67 Å", "Tl": "3 Bi (1 at 3.20 and 2 at 3.32 Å), 4 Tl (1 at 3.39, 2 at 3.69 and 1 at 3.86 Å) and 3 Cs (2 at 3.84 and 1 at 3.87 Å)", "Bi": "6 Tl (2 at 3.20 and 4 at 3.32 Å) and 4 Cs (2 at 4.11 and 2 at 4.13 Å)"}, "lowest_mixture_of_other_formulas": [{"formula": "CsTlBi", "space_group": "P4/nmm", "share_of_atoms": 0.75, "formation_energy_eV_per_atom": -0.392, "structure_is_from": "Alexandria"}, {"formula": "Tl", "share_of_atoms": 0.25}], "energy_above_that_mixture_meV_per_atom": 17}, "notes_on_the_results": {"notes": ["The values with spin–orbit coupling rest on a further run, with no atom moved. All the others leave it out. In our tests on six compounds, our DFT code and VASP differed by 0.01 eV per atom on average in the coupling's effect on the formation energy. The coupling's change in the states at the Fermi level is only rough, above all near a band's edge, since its tetrahedra aren't corrected for the bands' curvature. The states vary steeply with energy near the Fermi level, so their average can be far from the density at that level itself.", "The crystal lies 34 meV per atom above another structure of this formula, one built by analogy with a form of CsTl₂In, in space group P2_1/m. That structure has a formation energy of −0.310 eV per atom and 38.4 Å³ per atom, and is listed with 8 atoms in its primitive cell. On its own mesh of k-points, that structure's gap is zero in r²SCAN+rVV10.", "The relaxed crystal is itself among the listed phases, one from Alexandria.", "No moments survive from a start with parallel spins.", "It has no gap, as the valence and conduction bands overlap, by at least 0.35 eV.", "With spin–orbit coupling it has no gap, as the valence and conduction bands overlap by at least 0.28 eV. Without it there is none, as they overlap by at least 0.35 eV. The two overlaps come from different k-points, so a change in them needn't all be the coupling's."], "on_the_method": {"known_error": "On compounds with a large volume per atom in our tests, it missed measured formation enthalpies by 0.06 eV per atom and volumes by 1.7% on average. Its competing phases and elements may have used any of our builds. Put on one zero, their energies agreed within 0.13 meV per atom in nine of ten, but about one magnetic run in fifty ended in another state."}}, "run_times": {"relaxation_and_ground_state": ["The learned potential PET-MAD, first guess at the structure, which DFT may not use (8 atoms): 17 s on 4 vCPUs (Intel Xeon).", "Our DFT code, r²SCAN+rVV10 single point, 3 runs (8 atoms): from 10 s (36 k-points, spin-polarised) to 27 s (120 k-points, spin-polarised, light settings) on 4 vCPUs, summing to 48 s.", "Our DFT code, r²SCAN+rVV10 relaxation, 2 runs (8 atoms): 63 s (120 k-points, 8 steps) and 76 s (280 k-points, 5 steps) on 4 vCPUs (Intel Xeon Platinum 8488C).", "Our DFT code, r²SCAN+rVV10 single point with band energies, 4 runs (8 atoms, 144 k-points): from 14 s (bands at 20 k-points) to 43 s (bands at 416 k-points) on 4 vCPUs, summing to 1.9 min.", "Our DFT code, r²SCAN+rVV10 single point with density of states (8 atoms, 64 k-points, 512-point k-mesh for the density of states): 21 s on 4 vCPUs (Intel Xeon Platinum 8488C).", "Our DFT code, r²SCAN+rVV10+SOC single point with density of states (8 atoms, 64 k-points, 512-point k-mesh for the density of states): 23 s on 16 vCPUs (AMD EPYC).", "Our DFT code, r²SCAN+rVV10+SOC single point with band energies (8 atoms, 64 k-points, bands at 14 k-points): 65 s on 4 vCPUs (Intel Xeon Platinum 8124M).", "Together these used 33 vCPU-minutes."]}}